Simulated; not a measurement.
{"formula": "ScRh4In3", "space_group": "I4/mmm", "property": "surface energy and work function", "of": {"face": "(1 0 1)", "termination": "half a plane of In, with Rh at 0.54 Å, In at 1.07 Å, Rh at 1.60 Å and Sc at 2.14 Å beneath it as cut"}, "method": {"name": "r²SCAN on a slab", "program": "dft", "known_error": "In our r²SCAN tests, work functions were 0.2 eV too low on average and up to 0.7 (37 faces of 16 crystals), and five elements' mean surface energies within 21% of measurement; compounds' are untested."}, "notes": ["The surface stress is rough: in our test on one face of a metal, it went from 0.8 to 1.9 N/m with the mesh and the thickness.", "The cut leaves half of one plane on each side, and a face that ends in a whole plane can have very different values.", "The cut breaks 26.0 Rh–In (2.76 to 2.78 Å), 16.3 Rh–Rh (3.20 to 3.22 Å), 9.8 In–In (3.20 Å), 6.5 Sc–In (3.20 Å) and 6.5 Sc–Rh (2.78 Å) bonds per nm², for the two new faces together.", "The slab is bare and stoichiometric. A learned potential (PET-OMat) chose its cut and starting positions, from which r²SCAN relaxed it. A reconstruction may have been missed, and no other thickness was tried."], "values": {"surface_energy_J_per_m2": 1.73, "work_function_eV": 4.41, "tensile_surface_stress_averaged_over_directions_N_per_m": 2.3, "outer_atoms_move_out_from_slab_middle_A": {"In": -0.12}}, "structure": {"cell": {"a": 4.53, "c": 12.785}, "sites": [["Sc", "2a", 0, 0, 0], ["Rh", "8g", 0, 0.5, 0.1258], ["In", "2b", 0, 0, 0.5], ["In", "4e", 0, 0, 0.2495]], "relaxed_in": "r²SCAN", "starting_structure": "a calculated one from the Alexandria database", "slab": {"atoms": 48, "thickness_A": 12.8, "surface_cell": {"a": 7.15, "b": 9.06, "gamma": 71.5}}}, "ground_state": {"method": "r²SCAN", "program": "dft", "energy_above_hull_meV_per_atom": 0, "magnetic_order": "none"}, "notes_on_the_results": {"notes": ["Another cut of this face gives 1.7 J/m², as the mean of its two sides.", "Another cut of this face gives 1.68 J/m², as the mean of its two sides."]}, "run_times": {"this_property": ["The learned potential PET-OMat, first guess at the structure, which DFT may not use (8 atoms): 11 s on 4 vCPUs (AMD EPYC).", "The learned potential PET-OMat, screening and relaxations of candidate slabs, 3 runs (at most 112 atoms): from 19 s (1 face) to 2.0 min (14 faces) on 16 vCPUs (AMD EPYC), summing to 2.8 min.", "r²SCAN relaxation in a fixed cell (40 atoms, 24 k-points, cell with vacuum, 4 steps): 5 s on one H100 GPU.", "r²SCAN relaxation in a fixed cell (16 atoms, 64 k-points, cell with vacuum, 4 steps): 18 s on 4 vCPUs (Intel Xeon 6975P-C).", "r²SCAN relaxation in a fixed cell, 3 runs (cell with vacuum): from 29 s (24 atoms, 64 k-points, 4 steps) to 3.0 min (48 atoms, 24 k-points, 6 steps) on 16 vCPUs, summing to 5.9 min.", "r²SCAN single point, 7 runs: from 37 s (8 atoms, 1,740 k-points) to 3.7 min (48 atoms, 48 k-points, cell with vacuum) on 16 vCPUs, summing to 11 min.", "r²SCAN single point, 2 runs: 28 s (8 atoms, 1,584 k-points) and 54 s (16 atoms, 144 k-points, cell with vacuum) on 4 vCPUs.", "Together these used 5.4 vCPU-hours and 5 s of an H100.", "These runs were for 5 cuts of its faces together."]}}